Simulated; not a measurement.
{"formula": "Al2Mo3O12", "space_group": "Pbcn", "property": "effective masses", "method": {"name": "r²SCAN without spin–orbit coupling or phonons, as the bare bands' conductivity masses, averaged over each edge's carriers at 300 K", "program": "The DFT code and BoltzTraP2 26.3.1"}, "notes": ["A carrier's mass is the harmonic mean over directions.", "The distance to the next band is the least at one k-point, among the states within 0.1 eV of the edge.", "Coordinates of k are in the reciprocal axes of the conventional cell.", "The remaining notes are on the crystal's structure and ground state.", "In a wide-gap oxide of Ti, V, Nb, Ta, Mo or W, the gap in r²SCAN is typically 0 to 15% below the measured edge of absorption, by our tests."], "caution": "Some of these results are doubtful; see the notes after them.", "structure": {"cell": {"a": 12.541, "b": 9.048, "c": 9.13}, "sites": [["Al", "8d", 0.1195, 0.2502, 0.0356], ["Mo", "4c", 0, 0.5242, 0.25], ["Mo", "8d", 0.1452, 0.1019, 0.3799], ["O", "8d", 0.0208, 0.1796, 0.4239], ["O", "8d", 0.0628, 0.3652, 0.8825], ["O", "8d", 0.0965, 0.4102, 0.1667], ["O", "8d", 0.1401, 0.0906, 0.9069], ["O", "8d", 0.1722, 0.1365, 0.1935], ["O", "8d", 0.2439, 0.1802, 0.4929]], "relaxed_in": "r²SCAN", "starting_structure": "a calculated one from the Materials Project"}, "values": {"electron_mass_mₑ": 10, "electron_masses_by_direction_mₑ": {"along b": 6.5, "along c": 11, "along a": 19}, "electron_density_of_states_mass_mₑ": 10, "effective_density_of_conduction_states_at_300_K_per_cm3": 8.5e+20, "conduction_bottom_at": "near k = (0, 0.39, 0)", "distance_to_the_next_conduction_band_eV": 0.0, "hole_mass_mₑ": 4.6, "hole_masses_by_direction_mₑ": {"along b": 3.8, "along c": 4.1, "along a": 7.0}, "hole_density_of_states_mass_mₑ": 4.2, "effective_density_of_valence_states_at_300_K_per_cm3": 2.1e+20, "valence_top_at": "Γ", "distance_to_the_next_valence_band_eV": 0.0}, "ground_state": {"method": "r²SCAN", "program": "dft", "energy_above_hull_meV_per_atom": 0, "magnetic_order": "none"}, "notes_on_the_results": {"notes": ["A check of the slopes at some points suggests that the interpolation makes the electrons about 8% too heavy."], "on_the_method": {"known_error": "We have no test on bands as narrow as its electrons' and holes', whose masses depend strongly on the functional, and whose real carriers often hop as small polarons."}}, "run_times": {"this_property": ["r²SCAN single point with band energies, 8 runs (68 atoms, 8 k-points): from 9 s (bands at 1 k-point) to 1.9 min (bands at 160 k-points) on 16 vCPUs (AMD EPYC), summing to 10 min.", "BoltzTraP2, band interpolation and Boltzmann transport (68 atoms, 40 bands, 228 irreducible k-points): 7 s on 4 vCPUs (AMD EPYC).", "Together these used 2.8 vCPU-hours."]}}